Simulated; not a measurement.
{"formula": "Y2Zr4Ga3C3", "space_group": "C2/c", "property": "plasma frequency and Fermi velocity", "method": {"name": "r²SCAN", "program": "The DFT code and BoltzTraP2 26.3.1", "known_error": "In our tests on 28 metals, its plasma frequencies missed the measured ones by 13% in the median and were mostly too high, most of all in the magnets Fe and FeSn, at 1.7 and 2.6 times the measured."}, "notes": ["BoltzTraP2 interpolated the bands from 1025 irreducible k-points. The sums over the Fermi surface are at 300 K, without spin–orbit coupling. The plasma frequency is Drude's, unscreened. All electrons are taken to have one mean free path λ, which isn't calculated. Correlations that make electrons heavier are left out."], "structure": {"cell": {"a": 10.134, "b": 5.857, "c": 14.809, "beta": 103.54}, "sites": [["Y", "8f", 0.0445, 0.0824, 0.89], ["Zr", "8f", 0.1113, 0.4108, 0.084], ["Zr", "8f", 0.2245, 0.4185, 0.416], ["Ga", "4e", 0, 0.445, 0.25], ["Ga", "8f", 0.2345, 0.1495, 0.2507], ["C", "4c", 0.25, 0.25, 0], ["C", "8f", 0.086, 0.258, 0.5001]], "relaxed_in": "r²SCAN", "starting_structure": "a calculated one from the Open Quantum Materials Database"}, "values": {"plasma_frequency_eV": 2.7, "rms_fermi_velocity_1e5_m_per_s": 3.97, "resistivity_times_mean_free_path_1e-16_ohm_m2": 27.4, "lowest_plasma_frequency_eV": 1.58, "highest_plasma_frequency_eV": 3.23, "resistivity_times_mean_free_path_along_best_axis_1e-16_ohm_m2": 19.6, "resistivity_times_mean_free_path_along_worst_axis_1e-16_ohm_m2": 74.8}, "ground_state": {"method": "r²SCAN", "program": "dft", "energy_above_hull_meV_per_atom": 81, "magnetic_order": "none"}, "notes_on_the_results": {"notes": ["The plasma frequency is 3.23 eV at 4° from a, 3.00 along b and 1.58 at 4° from the normal to the ab plane, with a root mean square of 2.70. On their own k-mesh, these sums have 0.32 states per eV and atom at the Fermi level.", "The resistivity times λ is 19.6 × 10⁻¹⁶ Ω m² at 3° from a, 22.2 along b and 74.8 at 3° from the normal to the ab plane, with a harmonic mean of 27.4."]}, "run_times": {"this_property": ["r²SCAN single point with band energies, 7 runs (24 atoms, 120 k-points): from 25 s (bands at 57 k-points) to 3.1 min (bands at 320 k-points) on 16 vCPUs (Intel Xeon), summing to 14 min.", "BoltzTraP2, band interpolation and Boltzmann transport, 4 runs (24 atoms, 8 bands): from 2 s (138 irreducible k-points) to 6 s (1,025 irreducible k-points) on 4 vCPUs (AMD EPYC), summing to 14 s.", "Together these used 3.8 vCPU-hours."]}}